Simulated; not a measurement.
{"formula": "KAg2SbSe4", "space_group": "I-42m", "property": "refractive index and optical absorption", "method": {"name": "r²SCAN+rVV10 by independent particles, moved to HSE06's gap, without excitons, local fields, phonons or spin–orbit coupling", "program": "dft", "known_error": "In our tests on 54 crystals with direct gaps over 1.2 eV, it missed the refractive index measured below the gap by 3% on average, while Abbe numbers were about a quarter too high, and absorption near the edge was often only half the measured."}, "notes": ["Local fields, which are strong in a molecule or a molecular ion, would lower the index most along its bonds, and can halve the birefringence. If p, d or f levels of Sb form a band edge, spin–orbit coupling mixes them, which can brighten a weak or forbidden transition, though not one that parity forbids.", "The onsets share the error of HSE06's gap. In our tests on 80 compounds of Cu or Ag, HSE06 missed the measured gap by 0.35 eV on average, and was usually too narrow.", "Coordinates of k are in the reciprocal axes of the conventional cell.", "The remaining notes are on the crystal's structure and ground state.", "r²SCAN+rVV10 puts Cu's and Ag's filled d levels too high, so such a compound's gap is typically 0.6 to 1.1 eV too narrow, and can close."], "structure": {"cell": {"a": 7.178, "c": 8.65}, "sites": [["K", "2a", 0, 0, 0], ["Ag", "4d", 0, 0.5, 0.25], ["Sb", "2b", 0, 0, 0.5], ["Se", "8i", 0.2031, 0.2031, 0.3372]], "relaxed_in": "r²SCAN+rVV10", "starting_structure": "a calculated one from the Alexandria database"}, "values": {"refractive_index_at_long_wavelengths": 2.69, "electronic_permittivity": 7.26, "refractive_index_at_589_nm": 3.55, "refractive_index_at_589_nm_by_polarisation": {"across c": 3.85, "along c": 2.83}, "birefringence_at_long_wavelengths": 0.322, "birefringence_at_589_nm": 1.022, "abbe_number": null, "onset_of_direct_absorption_at_1_per_μm_eV": 1.9, "onset_above_band_gap_eV": 1.25, "onset_of_direct_absorption_at_10_per_μm_eV": 2.04, "direct_absorption_at_589_nm_per_μm": 19, "efficiency_of_an_ideal_solar_cell_0.5_μm_thick_by_direct_absorption_percent": 6.1}, "ground_state": {"method": "r²SCAN+rVV10", "program": "dft", "energy_above_hull_meV_per_atom": 31, "magnetic_order": "none"}, "notes_on_the_results": {"notes": ["Every transition is moved up by 0.59 eV, which makes the least direct gap 1.20 eV, as in HSE06. The band gap in HSE06 is 0.65 eV, and without phonons nothing is absorbed between the two.", "The transition across r²SCAN+rVV10's least direct gap, at the zone-boundary point k = (0, 0, 1), is forbidden or nearly so: its Kane energy 2|p|²/m is under 0.01 eV. The first transition at that point whose mean Kane energy is 1 eV or more lies 1.69 eV higher.", "Direct absorption that is under 1 per μm, but can still matter in a thick piece, begins at the least direct gap of 1.20 eV.", "The polarisations' onsets lie close together: their spread, from where one reaches 1 per μm to where all do, is 0.04 eV.", "Up to 8 eV, the mean ε₂, smoothed by 0.1 eV, has peaks of 5.8 at 2.2 eV, 6.8 at 3.1 eV, 7.5 at 4.0 eV and 11 at 5.2 eV.", "Light of 589 nm lies above the direct gap, so the index there is the real part of a complex one, which we haven't tested and which can change fast with the wavelength. The mean index doesn't rise from 656 nm to 486, where it is 3.33 and 3.09, so it has no Abbe number.", "Sunlight (AM1.5G) offers 61.1 mA/cm² above the band gap of 0.65 eV, of which a film 500 nm thick on a mirror, with no reflection at its front, absorbs 18.9 by direct transitions. With only the radiative loss of a perfect absorber with that gap, a film's efficiency would be 6.1%. With so indirect a gap a real film also absorbs with a phonon's help, as silicon does, and could be far more efficient."]}, "run_times": {"this_property": ["HSE06 single point with band energies (8 atoms, 4×4×4 k-mesh, bands at 1 k-point): 21 s on 16 vCPUs (Intel Xeon).", "HSE06 single point (8 atoms, 4×4×4 k-mesh): 36 s on 16 vCPUs (Intel Xeon).", "r²SCAN+rVV10 single point with independent-particle optics (8 atoms, 7×7×7 k-mesh, 104 bands, k·p interpolation between the k-points): 58 s on 4 vCPUs (AMD EPYC).", "r²SCAN+rVV10 single point with independent-particle optics (8 atoms, 7×7×7 k-mesh, 1 k-point for the optics, 13 empty bands): 27 s on 4 vCPUs (AMD EPYC).", "Together these used 21 vCPU-minutes."]}}